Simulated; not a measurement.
{"formula": "BaLa2CoO5", "space_group": "Immm", "property": "refractive index and optical absorption", "method": {"name": "r²SCAN+U by independent particles, moved to HSE06's gap, without excitons, local fields, phonons or spin–orbit coupling", "program": "dft", "known_error": "We have no test on magnets, and in our tests on 54 other crystals with direct gaps over 1.2 eV, it missed the refractive index measured below the gap by 3% on average."}, "notes": ["In a magnet one shift for all transitions is crude, and those within an ion's own shell, which colour many such crystals, are missing. r²SCAN+U misplaces the f levels of La, so the transitions from or to them are unreliable.", "The onsets share the error of HSE06's gap. In our tests on 44 magnetic insulators of 3d metals, HSE06 missed the measured gap, mostly an edge of absorption, by 0.7 eV on average, and was usually too wide.", "The remaining notes are on the crystal's structure and ground state.", "In our tests on oxides, the gap in r²SCAN with a U missed measured ones by 0.5 eV on average, and was about as often too wide as too narrow.", "r²SCAN+U can choose the wrong magnetic order, or give one to a crystal that really has none."], "values": {"refractive_index_at_long_wavelengths": 2.07, "electronic_permittivity": 4.27, "refractive_index_at_589_nm": 2.12, "refractive_index_at_589_nm_by_polarisation": {"along a": 2.13, "along b": 2.09, "along c": 2.13}, "birefringence_at_long_wavelengths": 0.037, "birefringence_at_589_nm": 0.044, "abbe_number": 30, "onset_of_direct_absorption_at_1_per_μm_eV": 3.93, "onset_above_band_gap_eV": 0.88, "onset_of_direct_absorption_at_10_per_μm_eV": 5.0, "direct_absorption_at_589_nm_per_μm": 0, "efficiency_of_an_ideal_solar_cell_0.5_μm_thick_by_direct_absorption_percent": 0.4}, "structure": {"cell": {"a": 3.866, "b": 6.063, "c": 11.983}, "sites": [["Ba", "2a", 0, 0, 0], ["La", "4j", 0.5, 0, 0.2974], ["Co", "2c", 0.5, 0.5, 0], ["O", "2d", 0.5, 0, 0.5], ["O", "8l", 0, 0.2436, 0.3568]], "relaxed_in": "r²SCAN+U (U = 2.3 eV on Co)", "starting_structure": "a calculated one from the Open Quantum Materials Database"}, "ground_state": {"method": "r²SCAN+U", "program": "dft", "energy_above_hull_meV_per_atom": 18, "magnetic_order": "antiferromagnetic"}, "notes_on_the_results": {"notes": ["Every transition is moved up by 0.82 eV, which makes the least direct gap 3.08 eV, as in HSE06. The band gap in HSE06 is 3.05 eV, and without phonons nothing is absorbed between the two.", "The transition across r²SCAN+U's least direct gap is forbidden or nearly so: its Kane energy 2|p|²/m is under 0.01 eV. No transition at that point up to 3.0 eV higher has a mean Kane energy of 1 eV.", "Direct absorption that is under 1 per μm, but can still matter in a thick piece, begins at the least direct gap of 3.08 eV.", "Some polarisation reaches 1 per μm at 3.87 eV, and at 4.10 eV all of them do, a spread of 0.23 eV. By axis, it is first reached at 3.87 eV along a, 4.07 eV along b and 3.89 eV along c.", "Up to 10 eV, the mean ε₂, smoothed by 0.1 eV, has peaks of 2.2 at 5.3 eV and 5.7 at 8.7 eV.", "Sunlight (AM1.5G) offers 1.6 mA/cm² above the band gap of 3.05 eV, of which a film 500 nm thick on a mirror, with no reflection at its front, absorbs 0.2. With only the radiative loss of a perfect absorber with that gap, a film's efficiency would be 0.4%.", "The remaining notes are on the crystal's structure and ground state.", "The crystal lies 18 meV per atom above another structure of this formula, one from our own calculations in space group I4/mcm."]}, "run_times": {"this_property": ["HSE06 single point with band energies (18 atoms, 3×3×3 k-mesh, bands at 6 k-points, spin-polarised): 42 s on 16 vCPUs (AMD EPYC).", "r²SCAN+U single point with independent-particle optics (18 atoms, 160 k-points, 80-point k-mesh for the optics, 206 bands, k·p interpolation between the k-points, spin-polarised): 1.7 min on 16 vCPUs (AMD EPYC).", "r²SCAN+U single point with independent-particle optics (18 atoms, 160 k-points, 1 k-point for the optics, 95 empty bands, spin-polarised): 47 s on 16 vCPUs (AMD EPYC).", "Together these used 51 vCPU-minutes."]}}